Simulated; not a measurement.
{"series": "CH2CCH* + O* → CH2CC* + OH*, on the clean faces of conductors", "what_changes": "the face", "about": "These values are gathered from the members' own records, and the series may have further members that aren't given here. A pair of members is compared in the methods that have both. The methods disagree on it if two put it in opposite orders, each by more than any stated margin, and it's otherwise too close to tell if one is within that margin. Signs are counted likewise. A percentage is null where the mean size is within the margin. Agreement between methods doesn't show that they're right.", "quantities": [{"quantity": "the reaction's energy, in eV", "methods_and_checks": ["Plane-wave PAW DFT. rev-vdW-DF2 made the structures and vibrations, from starts that learned potentials proposed, and r²SCAN+rVV10, optB88-vdW and RPBE are single points on those structures. optB88-vdW is close kin to rev-vdW-DF2, so their agreement shows little, and RPBE has no dispersion, so it binds large fragments too weakly. A star marks what is adsorbed. Each fragment is alone in its cell on a clean face, where a film that grows is crowded and rough. Energies are electronic, with no zero-point energy unless they say so. Against 9 binding energies of H, O and small molecules on Ru, Rh and Ir, derived from measurements, the mean absolute error was 0.33 eV (29% of the mean size) in rev-vdW-DF2, 0.49 (43%) in r²SCAN+rVV10, 0.33 (29%) in optB88-vdW and 0.29 (25%) in RPBE. In rev-vdW-DF2, all of them were too strong. RPBE's error is mostly that of NH₃ and two alkanes, which it binds too weakly or not at all. In rev-vdW-DF2, 7 differences between them of over 0.2 eV (0.61 on average) were 25% off, and 100% had the right sign. So rev-vdW-DF2 missed our pass mark (0.2 eV and 25%, with differences under 50% off and 85% right in sign). Trends between faces are barely tested. No measured case had a halogen, a precursor or a large ligand, or was on Mo or a compound."], "members": [{"member": "Cu(111)", "rev-vdW-DF2": -0.17, "r²SCAN+rVV10": -0.25, "optB88-vdW": -0.19, "RPBE": -0.16}, {"member": "Ir(211)", "rev-vdW-DF2": -0.12, "r²SCAN+rVV10": -0.15, "optB88-vdW": -0.09, "RPBE": -0.18}, {"member": "Mo(111)", "rev-vdW-DF2": 0.28, "r²SCAN+rVV10": 0.24, "optB88-vdW": 0.25, "RPBE": 0.02}], "agreement": {"margin": 0.05, "all methods but RPBE": {"on_each_member's_sign": {"agree": 3, "disagree": 0}, "on_each_pair's_order": {"agree": 2, "disagree": 0, "too_close_to_tell": 1}}, "all methods": {"on_each_member's_sign": {"agree": 2, "disagree": 0, "too_close_to_tell": 1}, "on_each_pair's_order": {"agree": 2, "disagree": 0, "too_close_to_tell": 1}}, "r²SCAN+rVV10 against rev-vdW-DF2": {"on_each_member's_sign": {"agree": 3, "disagree": 0}, "on_each_pair's_order": {"agree": 2, "disagree": 0, "too_close_to_tell": 1}, "mean_difference": -0.05, "mean_absolute_difference_as_percent_of_the_mean_size": 26.3, "mean_absolute_difference_in_changes_between_members_as_percent_of_their_mean_size": 11.1}, "optB88-vdW against rev-vdW-DF2": {"on_each_member's_sign": {"agree": 3, "disagree": 0}, "on_each_pair's_order": {"agree": 2, "disagree": 0, "too_close_to_tell": 1}, "mean_difference": -0.00667, "mean_absolute_difference_as_percent_of_the_mean_size": 14.0, "mean_absolute_difference_in_changes_between_members_as_percent_of_their_mean_size": 13.3}, "RPBE against rev-vdW-DF2": {"on_each_member's_sign": {"agree": 2, "disagree": 0, "too_close_to_tell": 1}, "on_each_pair's_order": {"agree": 2, "disagree": 0, "too_close_to_tell": 1}, "mean_difference": -0.103, "mean_absolute_difference_as_percent_of_the_mean_size": 57.9, "mean_absolute_difference_in_changes_between_members_as_percent_of_their_mean_size": 60.0}}}, {"quantity": "the barrier, as the rise from the reactants to the highest of them, the top and the products, in eV", "methods_and_checks": ["Plane-wave PAW DFT. rev-vdW-DF2 made the structures and vibrations, from starts that learned potentials proposed, and r²SCAN+rVV10, optB88-vdW and RPBE are single points on those structures. optB88-vdW is close kin to rev-vdW-DF2, so their agreement shows little, and RPBE has no dispersion, so it binds large fragments too weakly. A star marks what is adsorbed. Each fragment is alone in its cell on a clean face, where a film that grows is crowded and rough. Energies are electronic, with no zero-point energy unless they say so. Against 15 barriers of small molecules on Ru, Rh, Ir and NiAl, derived from measurements (three are those of functionals that match molecular beams, one of them RPBE), the mean absolute error was 0.41 eV (46% of the mean size) in rev-vdW-DF2, 0.50 (55%) in r²SCAN+rVV10, 0.35 (39%) in optB88-vdW and 0.16 (18%) in RPBE. On average rev-vdW-DF2 put the 7 from the gas 0.56 eV (77%) too low, the 5 splittings on the surface 0.29 eV (31%) too low and the 3 recombinations 0.28 eV (22%) too high. In rev-vdW-DF2, 29 differences between them of over 0.2 eV (0.87 on average) were 58% off, and 86% had the right sign. So rev-vdW-DF2 missed our pass mark (0.2 eV and 25%, with differences under 50% off and 85% right in sign). RPBE met it. Trends between faces are barely tested. No measured case had a halogen, a precursor or a large ligand, or was on Mo or a silicide."], "members": [{"member": "Cu(111)", "rev-vdW-DF2": 0.78, "r²SCAN+rVV10": 0.86, "optB88-vdW": 0.79, "RPBE": 0.77}, {"member": "Ir(211)", "rev-vdW-DF2": 1.81, "r²SCAN+rVV10": 1.94, "optB88-vdW": 1.81, "RPBE": 1.84}, {"member": "Mo(111)", "rev-vdW-DF2": 1.35, "r²SCAN+rVV10": 1.36, "optB88-vdW": 1.38, "RPBE": 1.2}], "agreement": {"margin": 0.05, "all methods but RPBE": {"on_each_member's_sign": {"agree": 3, "disagree": 0}, "on_each_pair's_order": {"agree": 3, "disagree": 0}}, "all methods": {"on_each_member's_sign": {"agree": 3, "disagree": 0}, "on_each_pair's_order": {"agree": 3, "disagree": 0}}, "r²SCAN+rVV10 against rev-vdW-DF2": {"on_each_member's_sign": {"agree": 3, "disagree": 0}, "on_each_pair's_order": {"agree": 3, "disagree": 0}, "mean_difference": 0.0733, "mean_absolute_difference_as_percent_of_the_mean_size": 5.6, "mean_absolute_difference_in_changes_between_members_as_percent_of_their_mean_size": 11.7}, "optB88-vdW against rev-vdW-DF2": {"on_each_member's_sign": {"agree": 3, "disagree": 0}, "on_each_pair's_order": {"agree": 3, "disagree": 0}, "mean_difference": 0.0133, "mean_absolute_difference_as_percent_of_the_mean_size": 1.0, "mean_absolute_difference_in_changes_between_members_as_percent_of_their_mean_size": 2.9}, "RPBE against rev-vdW-DF2": {"on_each_member's_sign": {"agree": 3, "disagree": 0}, "on_each_pair's_order": {"agree": 3, "disagree": 0}, "mean_difference": -0.0433, "mean_absolute_difference_as_percent_of_the_mean_size": 4.8, "mean_absolute_difference_in_changes_between_members_as_percent_of_their_mean_size": 17.5}}}]}